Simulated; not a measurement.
{"formula": "Fe3B", "space_group": "Pnma", "property": "relaxed structure and formation energy", "method": {"name": "r²SCAN", "program": "dft", "known_error": "On magnetic metals in our tests, it missed measured formation enthalpies by 0.08 eV per atom and volumes by 2% on average. Its competing phases and elements may have used any of our builds. Put on one zero, their energies agreed within 0.13 meV per atom in nine of ten, but about one magnetic run in fifty ended in another state."}, "notes": ["A learned potential took the relaxation's first steps, and DFT finished it. No distortion of lower symmetry was looked for, except any that an order of spins or orbitals brings, so the crystal may be unstable against one.", "The hull is built from a list of measured and predicted phases of these elements, in the same method. Most of those were relaxed by a learned potential and then loosely by DFT, which in a few left the potential's cell as it was.", "In our tests the cohesive energies of 22 transition metals missed by 0.4 eV per atom on average, and a compound carries its elements' errors in proportion.", "The states at the Fermi level are averaged over about 0.1 eV.", "A label such as Fe1 counts that element's sites, in the structure's order.", "A crystal with this formula and space group has been made, but this one began from another, predicted structure, and needn't have the same arrangement of atoms.", "The formation energy is relative to ferromagnetic bcc Fe and α-rhombohedral B.", "r²SCAN puts the magnetic metals Cr, Fe and Co too low in energy beside many of their compounds, so one that has been made can seem unstable, most of all where that element is among its competing phases. In our tests, the formation energies of CoSb, Co₂P, Zr₂Co, HfCo₂, FeGe, FeSi and Cr₃Si lay about 0.1 to 0.2 eV per atom above measured ones, but those of Pt's alloys with Cr or Fe (CrPt₃, FePt, FePt₃ and Fe₃Pt) lay about as far below.", "r²SCAN can give a metal moments that are too large, or that the real one lacks, and can choose the wrong order."], "structure": {"cell": {"a": 8.183, "b": 2.878, "c": 6.785}, "sites": [["Fe", "4c", 0.0734, 0.25, 0.1344], ["Fe", "4c", 0.1587, 0.25, 0.7328], ["Fe", "4c", 0.3847, 0.25, 0.9518], ["B", "4c", 0.3072, 0.25, 0.4552]], "relaxed_in": "r²SCAN", "before_relaxation": {"source": "a calculated one from the Open Quantum Materials Database", "space_group": "Pnma", "cell": {"a": 8.121, "b": 2.853, "c": 6.824}, "sites": [["Fe", "4c", 0.0764, 0.25, 0.1282], ["Fe", "4c", 0.1573, 0.25, 0.7281], ["Fe", "4c", 0.3852, 0.25, 0.9448], ["B", "4c", 0.3065, 0.25, 0.4498]]}}, "values": {"formation_energy_eV_per_atom": -0.103, "energy_above_hull_meV_per_atom": 80, "cohesive_energy_eV_per_atom": 5.15, "band_gap_eV": 0.0, "states_at_fermi_level_per_eV_per_atom": 0.43, "unenhanced_sommerfeld_coefficient_mJ_per_K2_per_mol_of_atoms": 1.02, "density_g_per_cm3": 7.41, "volume_Å3_per_atom": 9.99, "magnetic_order": "ferromagnetic", "kind_of_order_is_decided_in_this_method": true, "net_moment_μB_per_formula_unit": 7.16, "dimensions_of_bonding": 3, "is_polar": false, "nearest_neighbours_Å": {"Fe–B": 2.1}, "neighbours": {"Fe1": "3 B (2 at 2.12 and 1 at 2.26 Å) and 12 Fe at 2.55 to 2.88 Å [1 more B at 2.90 Å]", "Fe2": "3 B (2 at 2.10 and 1 at 2.24 Å) and 11 Fe at 2.37 to 2.88 Å", "Fe3": "2 B at 2.13 Å (85° apart) and 11 Fe at 2.37 to 2.88 Å", "B": "8 Fe at 2.10 to 2.26 Å"}, "lowest_mixture_of_other_formulas": [{"formula": "Fe2B", "space_group": "I4/mcm", "share_of_atoms": 0.75, "formation_energy_eV_per_atom": -0.243, "structure_is_from": "the Materials Project"}, {"formula": "Fe", "share_of_atoms": 0.25}], "energy_above_that_mixture_meV_per_atom": 80}, "measured": ["Measured on Fe3B (tetragonal, I-4): density 7.3 g/cm³.", "Measured on Fe3B (tetragonal, I-4): density 7.3 g/cm³ (theoretical density)."], "notes_on_the_results": {"notes": ["Another structure of this formula, one from the Materials Project in space group Pnma too but with its atoms arranged differently, lies 58 meV per atom below the crystal. That structure has a formation energy of −0.161 eV per atom and 9.9 Å³ per atom, and is listed with 16 atoms in its primitive cell. On its own mesh of k-points, that structure's gap is zero in r²SCAN."]}, "run_times": {"relaxation_and_ground_state": ["The learned potential PET-OMat, first guess at the structure, which DFT may not use (16 atoms): 13 s on 4 vCPUs (AMD EPYC).", "r²SCAN single point, 2 runs (16 atoms): 9 s (72 k-points, spin-polarised) and 23 s (216 k-points, light settings) on 4 vCPUs.", "r²SCAN single point, 36 runs (spin-polarised): from 6 s (16 atoms, 216 k-points, light settings) to 42 s (16 atoms, 560 k-points) on 16 vCPUs, summing to 9.1 min.", "r²SCAN relaxation, 3 runs (16 atoms, 240 k-points, spin-polarised): from 13 s (7 steps) to 50 s (8 steps) on 16 vCPUs, summing to 94 s.", "r²SCAN single point with band energies (16 atoms, 540 k-points, bands at 254 k-points, spin-polarised): 21 s on 16 vCPUs (AMD EPYC).", "Together these used 3.0 vCPU-hours."]}}